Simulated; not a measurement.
{"property": "how strain changes a hop's barrier", "host": "zircon-type HfSiO4", "formula": "HfSiO4", "defect": "an interstitial Al", "symbol": "Al_i", "method": "Plane-wave PAW DFT, in a supercell of 180 sites with one k-point away from Γ, Gaussian smearing of 0.01 eV and no symmetry, at 0 K and without vibrations, dispersion or spin–orbit coupling. The starts are the lowest form and the highest saddle of the lowest path for long-range travel that a search with elastic bands had found in r²SCAN, without strain and with an older build. r²SCAN relaxed the atoms to 0.005 eV/Å without strain, and to 0.01 at each strain of the series. The saddle, to twice those forces, came from a minimum-mode search that tested its curvature and order once but not its ends, and was mostly followed by relaxations across that mode and our own Newton steps along it. HSE06 and PBEsol each moved the atoms again, without strain. Each method has its own lattice and elastic constants, and its cutoff's middle is 570 eV in r²SCAN, 510 eV in HSE06 and 510 eV in PBEsol. Each relaxed cell was searched for lower electronic states. A strained one starts from the unstrained structure and magnetic order, so another form may come lower under strain. Dipoles come from the stress less the perfect supercell's, averaged over the defect's own symmetry. Charged formation energies have Kumagai and Oba's correction, with r²SCAN's static permittivity and its slope in the strain. Their dipoles take the band edge's own slope, in place of the program's estimated offset. A barrier is a plain difference of energies.", "known_error": "This kind missed its check against measurements. The main methods missed five measured migration volumes, all small, by 93% of their mean size on average. Only one was in a host with a gap, germanium, where r²SCAN has the right sign but over twice the size. No saddle's anisotropy was checked. A migration volume can depend on the supercell's size, mostly in oxides and Ge. In r²SCAN a larger supercell changed 13 of 77 migration volumes by over 10% and 0.5 Å³, with a median of 19% among those. Ten of them were among the 32 in oxides, and two among the five in Ge.", "definitions": "Strain and stress are positive in tension. The conventional cell's a lies along x and its b in the plane of x and y, and tensors are listed as xx, yy, zz, yz, xz and xy. The elastic dipole is minus the formation energy's slope in the strain, with the atoms' chemical potentials fixed. The relaxation volume is that energy's slope in the pressure, where 1 Å³ is 6.24 meV/GPa. It's the crystal's change of volume at a fixed number of sites. An atom's listed neighbours are only its nearest, and may leave out bonds that are over about a tenth longer. A charged defect's values depend on where its electrons go, and have the Fermi level tied to the valence band's top unless they name the conduction band. Where a strain splits either edge, dipoles and slopes take its mean. The barrier is the saddle's energy over the lowest form's, which needn't lie beside it, and leaves out the defect's formation. The migration dipole is the saddle's less the mean over the lowest form's orientations, and a positive migration volume means that pressure raises the barrier. Under biaxial strain the crystal is a film on the named plane with a free face, and under uniaxial stress a bar along the named direction with free sides, both by linear elasticity. Slopes are for the printed orientation under each equivalent plane or direction. The series takes at each sign the one that lowers the energy most, as if the defect could turn, and does so for the form and the saddle separately, so it gives the easiest copy of this hop, which needn't be enough for long-range travel. The barrier's slopes hold only while a strain splits the lowest form's orientations by less than kT.", "notes": ["Another saddle on the path lay within 0.15 eV of this one, and could become the highest under strain.", "This charge needn't be the stable one at a given Fermi level."], "host_crystal": {"space_group": "I4_1/amd", "a_b_c_Å": {"r²SCAN": [6.581, 6.581, 5.971], "HSE06": [6.591, 6.591, 5.958], "PBEsol": [6.582, 6.582, 5.965]}, "volume_per_atom_Å3": {"r²SCAN": 10.78, "HSE06": 10.78, "PBEsol": 10.77}, "bulk_modulus_GPa": {"r²SCAN": 235, "HSE06": 231, "PBEsol": 226}, "elastic_constants_in_r²SCAN_GPa": {"C11": 448, "C12": 69, "C13": 156, "C33": 501, "C44": 117, "C66": 53}, "band_gap_eV": {"r²SCAN": 5.99, "HSE06": 7.24, "PBEsol": 5.37}, "gap_under_pressure_meV_per_GPa": {"r²SCAN": 24.8, "HSE06": 24.6, "PBEsol": 22.8}}, "lowest_form": {"charge": 1, "net_spin_μB": 0, "structure_in_r²SCAN": {"point_group_within_0.1_Å": "1", "in_words": "One Al lies between the sites, with 4 O at 1.69 to 1.80 Å. One Si lies between the sites, with 3 O at 1.62 to 1.77 Å and 1 Si at 2.28 Å. A site of Si, which in the perfect crystal has 4 neighbours at a mean 1.62 Å, is empty, with 4 O at 1.59 to 1.81 Å from its middle.", "nearest_atoms_Å": ["Si 1.14 -0.51 0.31", "Al -1.24 0.91 -0.18", "O 0.13 0.82 0.89", "O 1.32 -0.45 -1.30", "O 0.15 -1.60 1.03", "O -1.23 -0.32 -1.34", "O -2.94 0.83 0.37", "O -1.10 2.65 -0.59", "Si 3.20 -0.40 1.29"]}, "Bader_charges_and_volumes_in_r²SCAN": "Al +2.57 e and 3.3 Å³; Si +1.85 e and 7.9 Å³; the perfect host's Hf +2.81 e and 9.4 Å³; the perfect host's O -1.53 e and 13.1 Å³; the perfect host's Si +3.32 e and 2.8 Å³", "elastic_dipole_eV": {"r²SCAN": [16.4, 15.9, 24.3, 1.1, -0.3, 0.7], "HSE06": [16.1, 15.7, 24.6, 1.2, -0.2, 0.7], "PBEsol": [15.3, 14.7, 22.6, 1.0, -0.4, 0.8]}, "relaxation_volume_Å3": {"r²SCAN": 12.3, "HSE06": 12.3, "PBEsol": 11.8}, "relaxation_volume_with_the_Fermi_level_at_the_conduction_band_Å3": {"r²SCAN": 16.3, "HSE06": 16.3, "PBEsol": 15.5}}, "saddle": {"charge": 1, "net_spin_μB": 0, "structure_in_r²SCAN": {"point_group_within_0.1_Å": "2", "in_words": "One Al lies between the sites, with 4 O at 1.86 Å and 2 Si at 2.36 Å. The host's other largest moves are Hf by 0.30 Å.", "nearest_atoms_Å": ["Al 0.00 0.00 0.00", "O -0.27 1.81 0.35", "O -0.28 -1.81 -0.35", "O 1.42 -0.37 1.15", "O 1.42 0.37 -1.15", "Si -1.69 -1.48 0.73", "Si -1.69 1.48 -0.73", "Hf 1.80 1.89 0.87"]}, "Bader_charges_and_volumes_in_r²SCAN": "Al +2.14 e and 4.8 Å³", "elastic_dipole_eV": {"r²SCAN": [14.2, 15.1, 19.3, 11.5, 0.0, 0.0], "HSE06": [13.8, 14.8, 18.9, 11.3, 0.0, 0.0], "PBEsol": [13.5, 14.6, 18.3, 9.9, 0.0, 0.0]}, "relaxation_volume_Å3": {"r²SCAN": 10.7, "HSE06": 10.6, "PBEsol": 10.6}, "relaxation_volume_with_the_Fermi_level_at_the_conduction_band_Å3": {"r²SCAN": 14.7, "HSE06": 14.6, "PBEsol": 14.3}}, "hop": {"largest_moves_between_its_ends": "O by (-0.8, 0.0, 0.5) Å and O by (0.8, 0.0, 0.5) Å", "barrier_eV": {"r²SCAN": 1.77, "HSE06": 1.82, "PBEsol": 1.53}, "migration_dipole_eV": {"r²SCAN": [-2.0, -1.1, -5.0, 11.5, 0.0, 0.0], "HSE06": [-2.1, -1.1, -5.6, 11.3, 0.0, 0.0], "PBEsol": [-1.5, -0.4, -4.3, 9.9, 0.0, 0.0]}, "migration_volume_Å3": {"r²SCAN": -1.6, "HSE06": -1.7, "PBEsol": -1.2}, "slopes_of_the_barrier": {"meV_per_%_of_biaxial_strain": {"(0 0 1)": {"r²SCAN": 0, "HSE06": -2, "PBEsol": -8}}, "meV_per_%_of_strain_under_uniaxial_stress": {"[1 0 0]": {"r²SCAN": 4, "HSE06": 4, "PBEsol": 2}, "[0 1 0]": {"r²SCAN": -4, "HSE06": -6, "PBEsol": -10}}}, "classical_rates_with_an_assumed_prefactor_of_1e13_per_s": {"at_400_°C": {"log10_of_hops_per_s": {"r²SCAN": -0.3, "HSE06": -0.7, "PBEsol": 1.5}, "factor_at_1_GPa_of_pressure": {"r²SCAN": 1.2, "HSE06": 1.2, "PBEsol": 1.1}, "range_of_the_methods_in_decades": 2.2}}}, "agreement_of_the_methods": "Each of the defect's volumes and slopes has 3 methods. Of the 6 that aren't close to zero, they agree on every sign, and their range is a median 4% of the largest size.", "series_in_r²SCAN": {"hydrostatic_pressure": {"volume_change_%": [-1.5, 0.0, 1.5], "pressure_GPa": [3.67, 0.0, -3.39], "lowest_form": {"mean_distance_from_Al_to_its_4_nearest_O_Å": [1.749, 1.753, 1.757]}, "saddle": {"mean_distance_from_Al_to_its_4_nearest_O_Å": [1.859, 1.864, 1.869]}, "barrier_eV": [1.738, 1.772, 1.808]}, "biaxial_strain_on_(0 0 1)": {"strain_%": [-2.0, -1.0, 0.0, 1.0, 2.0], "stress_GPa": [-9.27, -4.41, 0.0, 3.98, 7.53], "volume_change_per_unit_strain": 1.38, "lowest_form": {"mean_distance_from_Al_to_its_4_nearest_O_Å": [1.744, 1.748, 1.753, 1.757, 1.762]}, "saddle": {"mean_distance_from_Al_to_its_4_nearest_O_Å": [1.847, 1.856, 1.864, 1.871, 1.879]}, "barrier_eV": [1.774, 1.772, 1.772, 1.771, 1.768]}, "uniaxial_stress_along_[1 0 0]_unless_another_is_named": {"strain_%": [-1.0, 0.0, 1.0], "stress_GPa": [-4.13, 0.0, 3.83], "volume_change_per_unit_strain": 0.65, "lowest_form": {"direction": ["[0 1 0]", null, "[1 0 0]"], "mean_distance_from_Al_to_its_4_nearest_O_Å": [1.751, 1.753, 1.756]}, "saddle": {"direction": ["[1 0 0]", null, "[0 1 0]"], "mean_distance_from_Al_to_its_4_nearest_O_Å": [1.861, 1.864, 1.869]}, "barrier_eV": [1.77, 1.772, 1.768]}}, "run_times": ["r²SCAN relaxation and search for lower states of the perfect supercell, in the DFT code (180 atoms): 201 s on 16 vCPUs (AMD EPYC).", "r²SCAN relaxation and search for lower states, in the DFT code (181 atoms): 296 s on 16 vCPUs (AMD EPYC 9755).", "r²SCAN relaxations and searches for lower states under strain of the perfect supercell, in the DFT code, 4 runs (180 atoms): 239 to 641 s each on 16 vCPUs (AMD EPYC).", "r²SCAN relaxations and searches for lower states under strain, in the DFT code (181 atoms): 2,312 s on 16 vCPUs (AMD EPYC 9755).", "r²SCAN saddle search and search for lower states, in the DFT code (181 atoms): 1,591 s on 16 vCPUs (AMD EPYC 9755).", "r²SCAN saddle searches and searches for lower states under strain, in the DFT code (181 atoms): 4,020 s on 16 vCPUs (AMD EPYC 9755).", "HSE06 relaxation and search for lower states of the perfect supercell, in the DFT code (180 atoms): 38 s on one H200.", "HSE06 relaxation and search for lower states, in the DFT code (181 atoms): 44 s on one H100.", "HSE06 saddle search and search for lower states, in the DFT code (181 atoms): 43 s on one H100.", "PBEsol relaxation and search for lower states of the perfect supercell, in the DFT code (180 atoms): 111 s on 8 vCPUs (AMD EPYC).", "PBEsol relaxation and search for lower states, in the DFT code (181 atoms): 212 s on 8 vCPUs (AMD EPYC 9755).", "PBEsol saddle search and search for lower states, in the DFT code (181 atoms): 214 s on 8 vCPUs (AMD EPYC 9755)."]}